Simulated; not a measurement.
{"formula": "Sn2Nb2O7", "space_group": "C2/m", "property": "spin–orbit splittings at the band edges", "method": {"name": "r²SCAN with spin–orbit coupling", "program": "dft", "known_error": "In our tests on 11 semiconductors with no atom heavier than tellurium, r²SCAN's split-off energies were typically 5% under the measured ones (in Carrier and Wei, arXiv:cond-mat/0403409), while its gaps are usually too narrow, and its spin splittings have had only one test against measurement (Sakano et al., arXiv:1205.3005)."}, "notes": ["The bands, and so the gap, were made self-consistent with spin–orbit coupling, with no atom moved.", "The crystal has an inversion, which with time reversal keeps every level twofold, so no band's spins are split.", "Coordinates of k are in the reciprocal axes of the conventional cell.", "The remaining notes are on the crystal's structure and ground state.", "The gap in r²SCAN is typically 20 to 30% too narrow, by our tests."], "values": {"r²SCAN_gap_without_the_coupling_eV": 1.92, "r²SCAN_gap_with_the_coupling_eV": 1.91, "valence_top_at": "zone-boundary point k = (0, 0, 0.5)", "conduction_bottom_at": "near k = (0.37, 0, 0.21)", "valence_spin_splitting_meV": 0, "valence_spin_splitting_coefficient_α_eV_Å": 0, "conduction_spin_splitting_meV": 0, "conduction_spin_splitting_coefficient_α_eV_Å": 0}, "measured": ["Measured on Sn2Nb2O7 (pyrochlore, cubic, Fd-3m): band gap 2.22 eV (powder, UV-vis diffuse reflectance).", "Measured on Sn2Nb2O7 (pyrochlore, Fd-3m): band gap 2.4 eV.", "Measured on Nb2Sn2O7 (Fd-3m): band gap 2.3 eV (powder, diffuse reflectance absorption edge)."], "structure": {"cell": {"a": 8.043, "b": 7.209, "c": 5.433, "beta": 93.94}, "sites": [["Sn", "4g", 0, 0.2641, 0], ["Nb", "4i", 0.2417, 0, 0.5007], ["O", "2c", 0, 0, 0.5], ["O", "4i", 0.3871, 0, 0.7972], ["O", "8j", 0.1977, 0.3111, 0.7021]], "relaxed_in": "r²SCAN", "starting_structure": "a calculated one from the Alexandria database"}, "ground_state": {"method": "r²SCAN", "program": "dft", "energy_above_hull_meV_per_atom": 100, "magnetic_order": "none"}, "notes_on_the_results": {"notes": ["Without the coupling, neither edge is a threefold level that lies clear of the other bands, so no split-off energy is given."]}, "run_times": {"this_property": ["r²SCAN+SOC single point with band energies (11 atoms, 72 k-points, with a search for the band edges over many further k-points): 14 s on 16 vCPUs (AMD EPYC)."]}}